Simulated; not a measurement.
{"formula": "Ba2AuIn3Sn4", "space_group": "P-4m2", "property": "Bader charges", "method": {"name": "r²SCAN, with Bader's analysis of the density", "program": "our DFT code", "known_error": "In our tests on over 100 crystals, our DFT code's and VASP's mean charges of an element differed by 0.01 e in the median, and by about 0.3 e at most, in perchlorates, where our DFT code's match a calculation with all the electrons."}, "notes": ["Sites are numbered by element in the order of the structure's list, and are given only where an element's atoms differ by 0.05 e or more.", "A Bader charge is not an oxidation state: in a salt it's usually smaller, and in an alloy it also counts how the atoms share the space.", "Our own script averages the atoms' charges, and gives any maximum of the density on a bond between two like atoms of a non-metal or metalloid to those atoms.", "Electrons between the atoms, as in an electride, count as an atom's unless the density has a maximum there.", "The values leave out spin–orbit coupling.", "The remaining notes are on the crystal's structure and ground state.", "r²SCAN puts grey tin, the reference for Sn, about 0.1 eV per atom too far below white tin, the metal (against the real difference in Mehl et al., arXiv:2010.07168). So a metal's formation energy can be about 0.1 eV too high for each Sn atom, as our fit to measured intermetallics also finds, with a wide scatter. That changes its energy above the hull only where elemental Sn is a competing phase."], "structure": {"cell": {"a": 5.172, "c": 11.279}, "sites": [["Ba", "2g", 0, 0.5, 0.2356], ["Au", "1a", 0, 0, 0], ["In", "1b", 0.5, 0.5, 0], ["In", "2g", 0, 0.5, 0.6299], ["Sn", "1c", 0.5, 0.5, 0.5], ["Sn", "1d", 0, 0, 0.5], ["Sn", "2g", 0, 0.5, 0.8812]], "relaxed_in": "r²SCAN", "starting_structure": "a calculated one from the Alexandria database"}, "values": {"mean_charges_e": {"Ba": 1.32, "Au": -0.93, "In": -0.1, "Sn": -0.36}, "charges_of_unlike_sites_e": {"In1": -0.04, "In2": -0.12, "Sn1": -0.43, "Sn2": -0.42, "Sn3": -0.28}, "mean_basin_volumes_Å3": {"Ba": 29.9, "Au": 30.3, "In": 27.9, "Sn": 32.0}}, "ground_state": {"method": "r²SCAN", "program": "our DFT code", "energy_above_hull_meV_per_atom": 64, "magnetic_order": "none"}, "run_times": {"this_property": ["Our DFT code, r²SCAN single point with Bader charges (10 atoms, 294 k-points): 67 s on 4 vCPUs (Intel Xeon)."]}}